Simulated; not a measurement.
{"formula": "In5Ge", "space_group": "Cmmm", "property": "electron–phonon coupling and superconductivity", "method": {"name": "An attempt at harmonic phonons and their coupling to the electrons by linear response in r²SCAN, without spin–orbit coupling", "program": "dft", "known_error": "In our tests, several metals that have been made had an imaginary phonon in PBEsol, and of the 48 that didn't, three had one in r²SCAN."}, "structure": {"cell": {"a": 4.587, "b": 16.835, "c": 3.958}, "sites": [["In", "2a", 0, 0, 0], ["In", "4i", 0, 0.3622, 0], ["In", "4j", 0, 0.1846, 0.5], ["Ge", "2c", 0.5, 0, 0.5]], "relaxed_in": "r²SCAN", "starting_structure": "a calculated one from the Alexandria database"}, "values": {"electron_phonon_coupling_lambda": null, "superconducting_temperature_K": null}, "ground_state": {"method": "r²SCAN", "program": "dft", "energy_above_hull_meV_per_atom": 102, "magnetic_order": "none"}, "notes_on_the_results": {"notes": ["No value is given. In r²SCAN it has an imaginary harmonic phonon, of 3.4i meV at q = (0, 0, 0.33) in the reciprocal axes of the cell that is given. The crystal may distort, or be held by its atoms' own motion, or the functional may be wrong. A mode this small can also come from too few k-points. In that phonon, In has 93% of the atoms' mean square displacement. That displacement is 67% along b and 33% along c. Of the mean square motion between In and its nearest neighbours (In and Ge), nearly all is across the bonds."]}, "run_times": {"this_property": ["r²SCAN single point, 2 runs (6 atoms): 3 s (64 k-points) and 15 s (576 k-points) on 4 vCPUs.", "r²SCAN relaxation, 2 runs (6 atoms): 29 s (256 k-points, 9 steps) and 40 s (576 k-points, 6 steps) on 4 vCPUs (Intel Xeon 6975P-C).", "r²SCAN DFPT electron–phonon coupling with its ground state, Boltzmann resistivity and Eliashberg equations, stopped early after an imaginary phonon (6 atoms, 405 k-points, 15-point q-mesh): 4.0 min on 60 vCPUs (Intel Xeon).", "Together these used 4.1 vCPU-hours."]}}